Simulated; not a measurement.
{"formula": "TlPrMo2O8", "space_group": "P4/nnc", "property": "surface energy and band edges", "of": {"face": "(1 0 1)", "terminations": ["O, with Tl at 0.27 Å and MoO at 1.57 Å beneath it as cut", "O, with MoO at 1.57 Å beneath it as cut"]}, "method": {"name": "r²SCAN on a slab", "program": "our DFT code"}, "notes": ["The cut isn't flat, but goes round some atoms.", "The cut breaks 11.0 Tl–O (3.02 Å) and 5.5 Pr–O (2.48 Å) bonds per nm², for the two new faces together.", "The slab's two sides differ, so its energy and stress are their means, and any pair of numbers is in the order of the terminations.", "The slab is bare and stoichiometric. A learned potential (PET-OMat) chose its cut.", "The values leave out spin–orbit coupling.", "The remaining notes are on the crystal's structure and ground state.", "Pr is calculated as trivalent, with its 4f electrons held in the core, so their moment and levels are left out. Its PAW file is pslibrary's, regenerated with an added f projector that was set by agreement with VASP.", "Pr's filled 4f level can really lie above the anions' bands, and narrow the gap greatly.", "The gap in r²SCAN is usually too narrow, unless a real 4f level lies inside it.", "The ground state's values with spin–orbit coupling are our DFT code's without it, plus the changes that VASP finds in r²SCAN, since our DFT code can't add it with our PAW files that hold 4f electrons in the core."], "caution": "Some of these results are doubtful; see the notes after them.", "values": {"mean_surface_energy_J_per_m2": null, "ionisation_energy_eV": null, "electron_affinity_eV": null}, "structure": {"origin_choice": 2, "cell": {"a": 6.312, "c": 9.633}, "sites": [["Tl", "2a", 0.25, 0.25, 0.25], ["Pr", "2b", 0.25, 0.25, 0.75], ["Mo", "4d", 0.25, 0.75, 0], ["O", "16k", 0.0585, 0.6329, 0.1102]], "relaxed_in": "r²SCAN", "starting_structure": "a calculated one from the Materials Project", "slab": {"atoms": 72, "thickness_A": 15.8, "surface_cell": {"a": 6.31, "b": 11.52, "gamma": 90.0}}}, "ground_state": {"method": "r²SCAN", "program": "our DFT code", "energy_above_hull_meV_per_atom": 0, "magnetic_order_without_4f_moments": "none"}, "notes_on_the_results": {"notes": ["As cut, the slab has an electric field inside, from a polar cut or from charge that passes between its sides, and it wasn't relaxed. Another termination of this face needn't have one. Such a field tilts a slab's levels, and makes its energy depend on its thickness. So its figures are unreliable, and none is given as a value."], "on_the_method": {"known_error": "None applies, since it gives no value."}}, "run_times": {"this_property": ["The learned potential PET-OMat, first guess at the structure, which DFT may not use (24 atoms): 11 s on 4 vCPUs (AMD EPYC).", "The learned potential PET-OMat, screening and relaxations of candidate slabs, 4 runs (at most 128 atoms): from 4.6 min (1 face) to 17 min (13 faces) on 16 vCPUs (AMD EPYC), summing to 36 min.", "Our DFT code, r²SCAN relaxation in a fixed cell, 8 runs (cell with vacuum): from 19 s (72 atoms, 6 k-points, 5 steps) to 3.6 min (96 atoms, 4 k-points, 9 steps) on 16 vCPUs, summing to 15 min.", "Our DFT code, r²SCAN single point, 14 runs: from 11 s (48 atoms, 12 k-points, cell with vacuum) to 4.2 min (72 atoms, 45 k-points, cell with vacuum) on 16 vCPUs, summing to 16 min.", "Our DFT code, r²SCAN single point, 5 runs: from 12 s to 50 s (both of those: 24 atoms, 48 k-points) on 4 vCPUs, summing to 2.3 min.", "Our DFT code, r²SCAN single point with band energies, 4 runs (cell with vacuum): from 57 s (72 atoms, 12 k-points, bands at 17 k-points) to 4.6 min (144 atoms, 6 k-points, bands at 14 k-points) on 16 vCPUs, summing to 13 min.", "Our DFT code, r²SCAN single point with band energies, 2 runs (24 atoms, bands at 1 k-point): 11 s (18 k-points) and 14 s (32 k-points) on 4 vCPUs (Intel Xeon).", "Our DFT code, HSE06 single point with band energies (24 atoms, 18 k-points, bands at 3 k-points): 49 s on 16 vCPUs (AMD EPYC).", "Our DFT code, HSE06 single point (48 atoms, 4 k-points, cell with vacuum): 17 min on 16 vCPUs (Intel Xeon).", "Our DFT code, HSE06 single point, 3 runs (96 atoms, 2 k-points, cell with vacuum): 45 min to 1.7 h each on 32 vCPUs (Intel Xeon), summing to 3.9 h.", "Together these used 152 vCPU-hours.", "These runs were for 5 cuts of its faces together."]}}